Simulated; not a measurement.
{"formula": "Cu3Ag", "space_group": "P4/mmm", "property": "dilute substitutional solute", "of": {"solute": "Ta"}, "method": {"name": "r²SCAN supercell, relaxed in a fixed cell and corrected for its strain", "program": "dft", "known_error": "In pure non-magnetic metals, plain r²SCAN missed 22 measured heats of solution by 0.13 eV on average and up to 0.5, 32 changes of volume by 0.6 Å³ and up to 3.8, with transition metals' the worst, and 18 bindings with a vacancy by 0.07 eV and up to 0.2, and all three heats at saturation were 0.3 to 0.7 eV too high; no compound was checked."}, "notes": ["One atom of Ta took the place of one of Cu or Ag in a supercell of 64 atoms that repeats every 10.4 Å, and the atoms were relaxed in the fixed cell. Each of three unlike sites was calculated.", "An element's sites are numbered in the order in which the structure lists them."], "caution": "The crystal's structure or ground state is in some doubt; see the notes after the results.", "values": {"replaces": "Cu", "site": ["Cu", "1a", 0, 0, 0], "heat_of_solution_from_its_element_eV": 1.05, "chemical_potential_of_the_replaced_atom_for_that_heat_from_its_element_eV": 0.0, "heat_of_solution_at_saturation_eV": 1.05, "change_of_volume_Å3_per_solute_atom": 7.8}, "structure": {"cell": {"a": 2.718, "c": 7.01}, "sites": [["Cu", "1a", 0, 0, 0], ["Cu", "2h", 0.5, 0.5, 0.2245], ["Ag", "1b", 0, 0, 0.5]], "relaxed_in": "r²SCAN", "starting_structure": "a calculated one from the Open Quantum Materials Database"}, "ground_state": {"method": "r²SCAN", "program": "dft", "energy_above_hull_meV_per_atom": 80, "magnetic_order": "none"}, "notes_on_the_results": {"notes": ["Its heat of solution on Cu1 is 1.05 eV, counted from bcc Ta (space group Im-3m). By these energies the host lies above a mixture of other phases, and so can't grow in equilibrium. The conditions that those would set stand in for its growth, with a chemical potential, counted from the element at 0 K, of 0.00 eV for Cu. The heat would be 1.38 eV on Ag and 1.50 eV on Cu2. None of the compounds of Ta that were calculated would form first in that growth, so the heat at saturation is the same. The higher the heat at saturation, the less dissolves. The host lies 80 meV per atom above its competing phases of other formulas, and is taken as level with them for the chemical potentials, which is a convention: setting them by the host and some of those phases could move a heat by many times that much.", "With the Ta on Cu1, relaxing moves the nearest atoms: 12 Cu by 0.08 Å outwards on average. The Ta stays on the site, and as nearest neighbours has 12 Cu at 2.57 to 2.77 Å. By the cell's stress and the host's bulk modulus, each atom of Ta would swell the crystal by 7.8 Å³, or 60% of a mean atom's volume. For the fixed cell's strain, 0.02 eV has been taken off its energy there. For a large misfit, larger cells changed the heats by up to 0.2 eV in our three tests, and may change them by more. The Ta has next to no moment.", "On Ag the Ta would change the volume by +1.1 Å³, and has 8 Cu at 2.68 Å and 4 Ag at 2.74 Å. On Cu2 it would change the volume by +7.9 Å³, and has 9 Cu at 2.55 to 2.80 Å and 4 Ag at 2.83 Å.", "No site between the atoms was calculated. Each cell was relaxed again after the Ta had been pushed 0.3 Å off its place, so that no symmetry could hold it. That gained no more than 0.02 eV. A lower form may still have been missed. Zero-point motion and the entropy of vibrations are left out.", "The remaining notes are on the crystal's structure and ground state.", "Another structure of this formula, one from OQMD in space group P4/nmm, lies 22 meV per atom below the crystal."]}, "run_times": {"this_property": ["Choice of a supercell: 3 s on 16 vCPUs (AMD EPYC).", "r²SCAN single point, 3 runs (4 atoms, 3,072 k-points): 13 to 14 s each on 4 vCPUs (Intel Xeon), summing to 41 s.", "r²SCAN single point, 6 runs (64 atoms): from 49 s (3×3×3 k-mesh, spin-polarised) to 3.0 min (192 k-points) on 16 vCPUs, summing to 12 min.", "r²SCAN relaxation in a fixed cell, 9 runs (64 atoms, 3×3×3 k-mesh): from 21 s to 5.8 min (both of those: 4 steps) on 16 vCPUs, summing to 17 min.", "Together these used 7.8 vCPU-hours.", "Its runs, timed or not, include those on the perfect crystal, but not any shared ones behind its elements' energies and its competing phases."]}}